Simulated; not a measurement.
{"formula": "Cs", "space_group": "Fm-3m", "property": "the elastic constants, and the bulk, shear and Young's moduli, in HSE06", "method": {"name": "small strains in HSE06, starting from the crystal as relaxed in HSE06", "program": "dft", "run_in": "HSE06", "as_run": ["The DFT code strained the relaxed crystal in HSE06. Its stresses are corrected for a coarse k-mesh by runs of r²SCAN. r²SCAN has next to no gap there, so that correction is rough."], "by_quantity": ["elastic constant C₁₁, elastic constant C₁₂, elastic constant C₁₃, elastic constant C₃₃, elastic constant C₄₄, elastic constant C₆₆: HSE06; from a calculation that gave no moduli"], "in_general": "The crystal is relaxed in HSE06, with D3 dispersion if its ground state is in HSE06+D3 or has layers, chains or molecules, and strained slightly along each independent direction, in its magnetic order. Each cell's atoms are relaxed on a coarse k-mesh, and r²SCAN's change of stress on a fine one corrects for that, except in magnetic, correlated or nearly gapless insulators. The moduli are Hill's means at 0 K. The DFT code relaxes the crystal and each strained cell's atoms, and gives the stresses. Our own scripts combine them and fit the constants."}, "caution": "Some of these results are doubtful; see the notes after them.", "structure": {"cell": {"a": 7.85}, "sites": [["Cs", "4a", 0, 0, 0]], "relaxed_in": "HSE06", "starting_structure": "a calculated one from the Materials Project"}, "values": {"bulk_modulus_in_HSE06_in_GPa": null, "shear_modulus_in_HSE06_in_GPa": null, "Young's_modulus_in_HSE06_in_GPa": null}, "notes_on_the_results": {"notes": ["The DFT code strained the relaxed crystal in HSE06. Its stresses are corrected for a coarse k-mesh by runs of r²SCAN. r²SCAN has next to no gap there, so that correction is rough.", "Elastic constants in GPa (atoms relaxed under strains of about 2%): C₁₁ = 2.3, C₁₂ = 1.9, C₄₄ = 1.4.", "Hill's mean would give a bulk modulus of 2.0 GPa and a shear modulus of 0.7 GPa. Those may be far off, and don't count as results, since a strain in the proportions ε₁ = ε₂ = −0.5, ε₃ = 1 costs too little to tell whether the crystal is mechanically stable.", "With 512 k-points on the coarse mesh in place of 343, it isn't clearly stable either."], "on_the_method": {"caveats": ["With 512 k-points on the coarse mesh in place of 343, it isn't clearly stable either."]}}, "run_times": {"this_calculation": ["r²SCAN relaxation in a fixed cell for the elastic constants (1 atom, 15×15×15 k-mesh, 1 step): 7 s on 4 vCPUs (AMD EPYC).", "r²SCAN relaxation in a fixed cell for the elastic constants, 2 runs (1 atom, 15×15×15 k-mesh, 1 step): 5 to 6 s each on 16 vCPUs.", "HSE06 relaxation in a fixed cell for the elastic constants, 2 runs (1 atom, 7×7×7 k-mesh, 1 step): 40 to 42 s each on 16 vCPUs (Intel Xeon).", "r²SCAN single point for the elastic constants, 6 runs (1 atom): from 4 s (7×7×7 k-mesh) to 16 s (15×15×15 k-mesh) on 4 vCPUs, summing to 50 s.", "HSE06 single point for the elastic constants, 2 runs (1 atom, 8×8×8 k-mesh): 57 s to 1.8 min each on 16 vCPUs (Intel Xeon).", "Together these used 73 vCPU-minutes."]}}